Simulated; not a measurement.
{"formula": "Bi14Mo5O36", "space_group": "C2", "property": "surface energy and band edges", "of": {"face": "(2 0 -1)", "terminations": ["O, with Bi at 0.39 Å beneath it as cut", "Mo, with 2 O at 0.10 Å beneath it as cut"]}, "method": {"name": "r²SCAN on a slab", "program": "dft"}, "notes": ["The slab's two sides differ, so its energy and stress are their means, and any pair of numbers is in the order of the terminations.", "The slab is bare and stoichiometric. A learned potential (PET-OMat) chose its cut and starting positions, from which r²SCAN relaxed it, with its middle held.", "The values leave out spin–orbit coupling."], "caution": "Some of these results are doubtful; see the notes after them.", "values": {"mean_surface_energy_J_per_m2": null, "ionisation_energy_eV": null, "electron_affinity_eV": null}, "structure": {"cell": {"a": 34.482, "b": 5.665, "c": 8.664, "beta": 99.48}, "sites": [["Bi", "4c", 0.0263, 0, 0.327], ["Bi", "4c", 0.0518, 0.5, 0.6067], ["Bi", "4c", 0.1049, 0.4772, 0.2676], ["Bi", "4c", 0.1301, 0.9735, 0.557], ["Bi", "4c", 0.1805, 0.0077, 0.2252], ["Bi", "4c", 0.2101, 0.5616, 0.5322], ["Bi", "4c", 0.2414, 0.0032, 0.8111], ["Mo", "2a", 0, 0.4906, 0], ["Mo", "4c", 0.0813, 0.9862, 0.94], ["Mo", "4c", 0.1611, 0.5157, 0.9007], ["O", "2b", 0, 0.2136, 0.5], ["O", "2b", 0, 0.7106, 0.5], ["O", "4c", 0.0137, 0.3199, 0.8451], ["O", "4c", 0.0393, 0.6707, 0.0896], ["O", "4c", 0.0451, 0.8552, 0.7942], ["O", "4c", 0.0683, 0.1389, 0.1049], ["O", "4c", 0.0733, 0.2666, 0.4287], ["O", "4c", 0.0764, 0.7555, 0.4466], ["O", "4c", 0.1052, 0.1895, 0.8351], ["O", "4c", 0.1181, 0.7768, 0.0165], ["O", "4c", 0.1282, 0.6139, 0.7291], ["O", "4c", 0.1497, 0.2128, 0.3777], ["O", "4c", 0.1525, 0.7272, 0.3924], ["O", "4c", 0.1559, 0.3711, 0.0839], ["O", "4c", 0.1918, 0.3157, 0.819], ["O", "4c", 0.195, 0.7467, 0.9577], ["O", "4c", 0.198, 0.9095, 0.6251], ["O", "4c", 0.2317, 0.7313, 0.3422], ["O", "4c", 0.2329, 0.2142, 0.3064]], "relaxed_in": "r²SCAN", "starting_structure": "a calculated one from the Materials Project", "slab": {"atoms": 165, "thickness_A": 24.6, "surface_cell": {"a": 5.66, "b": 18.2, "gamma": 81.0}}}, "ground_state": {"method": "r²SCAN", "program": "dft", "energy_above_hull_meV_per_atom": 1, "magnetic_order": "none"}, "notes_on_the_results": {"notes": ["More than 3.5 Å below the face, neighbouring atoms move 0.7 Å against each other as the slab relaxes, so it may no longer be a piece of this crystal. So its figures are unreliable, and none is given as a value.", "The cut breaks 7.9 Bi–O (2.23 to 2.64 Å) and 2.0 Mo–O (1.82 to 2.43 Å) bonds per nm², besides 5.9 Bi–O (2.82 to 3.03 Å) contacts, for the two new faces together.", "The remaining notes are on the crystal's structure and ground state.", "Without spin–orbit coupling, a wide gap in r²SCAN of an oxide of Bi is typically within about 10% of the measured edge of absorption."], "on_the_method": {"known_error": "None applies, since it gives no value."}}, "run_times": {"this_property": ["The learned potential PET-OMat, first guess at the structure, which DFT may not use (55 atoms): 21 s on 4 vCPUs (Intel Xeon).", "The learned potential PET-OMat, screening and relaxations of candidate slabs, 6 runs: from 11 s (at most 128 atoms) to 16 min (at most 128 atoms, 8 faces) on 16 vCPUs, summing to 42 min.", "r²SCAN single point, 25 runs: from 17 s (55 atoms, 6 k-points, cell with vacuum) to 20 min (165 atoms, 30 k-points, cell with vacuum) on 16 vCPUs (AMD EPYC), summing to 1.9 h.", "r²SCAN single point, 3 runs (cell with vacuum): from 12 min (165 atoms, 40 k-points) to 47 min (275 atoms, 18 k-points) on 32 vCPUs, summing to 85 min.", "r²SCAN relaxation in a fixed cell, 7 runs (cell with vacuum): from 40 s (55 atoms, 6 k-points, 9 steps) to 39 min (165 atoms, 8 k-points, 14 steps) on 16 vCPUs, summing to 61 min.", "r²SCAN single point with band energies, 4 runs: from 30 s (55 atoms, 15 k-points, bands at 1 k-point) to 17 min (165 atoms, 30 k-points, bands at 14 k-points, cell with vacuum) on 16 vCPUs (AMD EPYC), summing to 26 min.", "HSE06 single point with band energies (55 atoms, 15 k-points, bands at 6 k-points): 3.0 min on 32 vCPUs (AMD EPYC).", "HSE06 single point, 2 runs (55 atoms, 6 k-points, cell with vacuum): 18 to 21 min each on 16 vCPUs (AMD EPYC).", "Together these used 123 vCPU-hours.", "These runs were for 7 cuts of its faces together."]}}